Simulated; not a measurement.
{"formula": "CuMn2O4", "space_group": "I4_1/amd", "property": "relaxed structure and formation energy", "method": {"name": "r²SCAN", "program": "dft", "known_error": "On oxides and halides in our tests, it missed measured formation enthalpies by 0.07 eV per atom and volumes by 1% on average. Its competing phases and elements may have used any of our builds. Put on one zero, their energies agreed within 0.13 meV per atom in nine of ten, but about one magnetic run in fifty ended in another state."}, "notes": ["A learned potential took the relaxation's first steps, and DFT finished it. No distortion of lower symmetry was looked for, except any that an order of spins or orbitals brings, so the crystal may be unstable against one.", "The hull is built from a list of measured and predicted phases of these elements, in the same method. Most of those were relaxed by a learned potential and then loosely by DFT, which in a few left the potential's cell as it was.", "In our tests the cohesive energies of 22 transition metals missed by 0.4 eV per atom on average, and a compound carries its elements' errors in proportion.", "The states at the Fermi level are averaged over about 0.1 eV.", "The formation energy is relative to fcc Cu, antiferromagnetic δ-Mn (lower in r²SCAN than its usual form) and O₂ molecules.", "r²SCAN binds monovalent Cu in oxides too weakly against divalent Cu and the metal, by about 0.1 eV for each Cu atom in our test against measurement. So it makes Cu₂O unstable against CuO and Cu, though the real one is stable.", "Without a U, r²SCAN can turn an insulating oxide or halide with moments into a metal.", "r²SCAN can give a metal moments that are too large, or that the real one lacks, and can choose the wrong order."], "caution": "Some of these results are doubtful; see the notes after them.", "structure": {"origin_choice": 2, "cell": {"a": 5.987, "c": 7.997}, "sites": [["Cu", "4a", 0, 0.75, 0.125], ["Mn", "8d", 0, 0, 0.5], ["O", "16h", 0, 0.0272, 0.262]], "relaxed_in": "r²SCAN", "before_relaxation": {"source": "a calculated one from the Materials Project", "space_group": "Fd-3m", "origin_choice": 2, "cell": {"a": 8.518}, "sites": [["Cu", "8a", 0.125, 0.125, 0.125], ["Mn", "16d", 0.5, 0.5, 0.5], ["O", "32e", 0.261, 0.261, 0.261]]}}, "values": {"formation_energy_eV_per_atom": -1.705, "energy_above_hull_meV_per_atom": 28, "cohesive_energy_eV_per_atom": 4.81, "band_gap_eV": 0.0, "states_at_fermi_level_per_eV_per_atom": 0.47, "unenhanced_sommerfeld_coefficient_mJ_per_K2_per_mol_of_atoms": 1.11, "density_g_per_cm3": 5.5, "volume_Å3_per_atom": 10.24, "magnetic_order": "antiferromagnetic", "kind_of_order_is_decided_in_this_method": true, "net_moment_μB_per_formula_unit": 0.0, "dimensions_of_bonding": 3, "is_polar": false, "nearest_neighbours_Å": {"Mn–O": 1.91, "Cu–O": 1.99}, "neighbours": {"Cu": "4 O at 1.99 Å [CuO₄ tetrahedron]", "Mn": "6 O (2 at 1.91 and 4 at 2.01 Å) [MnO₆ octahedron, angles 83 to 97°]", "O": "3 Mn (1 at 1.91 and 2 at 2.01 Å) and 1 Cu at 1.99 Å"}, "shortest_distances_of_other_pairs_Å": {"Mn–Mn": 2.91, "Cu–Mn": 3.35, "Cu–Cu": 3.6}, "lowest_mixture_of_other_formulas": [{"formula": "CuMn4O8", "space_group": "Pmn2_1", "share_of_atoms": 0.619, "formation_energy_eV_per_atom": -1.866, "structure_is_from": "our own calculations"}, {"formula": "CuMnO2", "space_group": "C2/m", "share_of_atoms": 0.381, "formation_energy_eV_per_atom": -1.519, "structure_is_from": "the Materials Project"}], "energy_above_that_mixture_meV_per_atom": 28}, "measured": ["Measured on Mn2CuO4 (Fd-3m): density 5.01 g/cm³.", "Measured on Mn2CuO4 (Fd-3m): volume 10.25 Å³/atom (diffraction)."], "notes_on_the_results": {"notes": ["In r²SCAN+U the crystal comes out ferrimagnetic instead.", "The crystal's relaxation began in space group Fd-3m with 14 atoms in the primitive cell, and didn't keep that symmetry.", "Through its 4 O, Cu shares corners with 12 Mn. Through its 6 O, Mn shares edges with 6 Mn, and corners with 6 Cu.", "Another structure of this formula, one from the Materials Project in space group Imma, lies 15 meV per atom below the crystal. That structure has a formation energy of −1.721 eV per atom and 10.3 Å³ per atom, and is listed with 14 atoms in its primitive cell. On its own mesh of k-points, that structure's gap is 0.6 eV in r²SCAN (a full calculation may find another magnetic order, and a gap that differs by about 1 eV).", "Against the structure on which the magnetic orders were first compared, the lowest one's relaxation strains the crystal by up to 4.2%."]}, "run_times": {"relaxation_and_ground_state": ["r²SCAN single point (14 atoms, 4×4×4 k-mesh, spin-polarised): 14 s on 4 vCPUs (Intel Xeon 6975P-C).", "r²SCAN relaxation, 2 runs (spin-polarised): 11 s (14 atoms, 7×7×7 k-mesh, 6 steps) and 30 s (28 atoms, 150 k-points, 7 steps) on 16 vCPUs.", "r²SCAN relaxation, 3 runs (14 atoms, 7×7×7 k-mesh, spin-polarised): from 29 s (8 steps) to 78 s (9 steps) on 4 vCPUs, summing to 2.6 min.", "r²SCAN single point, 19 runs (14 atoms, spin-polarised): from 5 s to 85 s (both of those: 5×5×5 k-mesh, light settings) on 4 vCPUs, summing to 7.3 min.", "r²SCAN single point, 2 runs (28 atoms, 108 k-points, spin-polarised, light settings): 15 to 17 s each on 16 vCPUs (AMD EPYC).", "r²SCAN single point with band energies (14 atoms, 576 k-points, bands at 244 k-points, spin-polarised): 88 s on 4 vCPUs (Intel Xeon 6975P-C).", "Together these used 66 vCPU-minutes."]}}